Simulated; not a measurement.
{"formula": "AuAsTe", "space_group": "Pca2_1", "property": "spontaneous polarisation and its reversal", "method": {"name": "r²SCAN+rVV10, with a search for a non-polar structure from which the Berry phase could be followed, at 0 K", "program": "The DFT code, with our own scripts for that search", "known_error": "In our tests on eight crystals a second program repeated the reference's energy within about 4 meV per atom, but those references all had sound paths to their crystals, and lay less than 200 meV per atom above them."}, "notes": ["The reference was relaxed with its symmetry held, and is given with its own axes, origin and order of sites.", "The search went on to far references, which take a large shear, or a shift of over 1.2 Å for some atom or 0.56 Å as a root mean square.", "Of three far references that were found, DFT was given only the one that a learned potential, PET-OMat, chose after relaxing each itself. No value here is the potential's.", "References were sought only in the crystal's primitive cell. An antipolar order that needs a larger cell wasn't tried, and could lie far lower, even below the crystal.", "The values leave out spin–orbit coupling.", "The remaining notes are on the crystal's structure and ground state.", "Without spin–orbit coupling, a narrow gap in r²SCAN+rVV10 of a compound of Sb, Te, Hg or Tl can be too wide as well as too narrow."], "caution": "Some of these results are doubtful; see the notes after them.", "values": {"spontaneous_polarisation_μC_per_cm2": null, "switching_barrier_upper_bound_meV_per_atom": null, "polar_well_depth_upper_bound_meV_per_atom": null, "ideal_switching_field_upper_bound_MV_per_cm": null, "reference_energy_above_the_crystal_meV_per_atom": 140, "reference_structure": {"space_group": "Pbcm", "cell": {"a": 6.15, "b": 8.744, "c": 5.636}, "sites": [["Au", "4d", 0.2074, 0.0753, 0.25], ["As", "4d", 0.1489, 0.4468, 0.25], ["Te", "4d", 0.3917, 0.6944, 0.25]]}}, "structure": {"cell": {"a": 8.308, "b": 6.221, "c": 6.029}, "sites": [["Au", "4a", 0.0042, 0.2318, 0], ["As", "4a", 0.103, 0.1261, 0.3799], ["Te", "4a", 0.1007, 0.636, 0.0986]], "relaxed_in": "r²SCAN+rVV10", "starting_structure": "a calculated one from the Alexandria database"}, "ground_state": {"method": "r²SCAN+rVV10", "program": "dft", "energy_above_hull_meV_per_atom": 33, "magnetic_order": "none"}, "notes_on_the_results": {"notes": ["No polarisation or barrier is given. The reference is a non-polar structure halfway to the reversed crystal, but it has no gap, or one under 0.15 eV, in r²SCAN+rVV10 (whose gaps are usually too narrow). Each atom is taken straight to a nearby place of its kind in the reversed copy, so routes on which a group turns far, and most on which layers slide, aren't tried.", "With no path to it, a reference this high says little of how firmly the crystal is polar, and no depth is given for the polar well.", "A far one, in space group Pcca, lies 351 meV per atom above the crystal. It gives no polarisation, since it has no gap, or one under 0.15 eV, in r²SCAN+rVV10 (whose gaps are usually too narrow)."]}, "run_times": {"this_property": ["r²SCAN+rVV10 relaxation, 5 runs (12 atoms): from 21 s (72 k-points, 15 steps) to 38 s (120 k-points, 8 steps) on 16 vCPUs, summing to 2.6 min.", "r²SCAN+rVV10 single point (12 atoms, 288 k-points): 11 s on 16 vCPUs (AMD EPYC).", "The learned potential PET-OMat, screening of polarisation-switching paths (12 atoms, 3 paths): 18 s on 4 vCPUs (Intel Xeon).", "Together these used 46 vCPU-minutes."]}}